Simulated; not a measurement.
{"formula": "Be3Al2Si6O18", "space_group": "P6/mcc", "property": "the elastic constants, and the bulk, shear and Young's moduli, in HSE06", "method": {"name": "small strains in HSE06, starting from the crystal as relaxed in HSE06", "program": "dft", "run_in": "HSE06", "as_run": ["The DFT code strained the relaxed crystal in HSE06. Its stresses are corrected for a coarse k-mesh by runs of r²SCAN."], "in_general": "The crystal is relaxed in HSE06, with D3 dispersion if its ground state is in HSE06+D3 or has layers, chains or molecules, and strained slightly along each independent direction, in its magnetic order. Each cell's atoms are relaxed on a coarse k-mesh, and r²SCAN's change of stress on a fine one corrects for that, except in magnetic, correlated or nearly gapless insulators. The moduli are Hill's means at 0 K. The DFT code relaxes the crystal and each strained cell's atoms, and gives the stresses. Our own scripts combine them and fit the constants."}, "notes": ["The DFT code strained the relaxed crystal in HSE06. Its stresses are corrected for a coarse k-mesh by runs of r²SCAN."], "structure": {"cell": {"a": 9.214, "c": 9.2}, "sites": [["Be", "6f", 0.5, 0, 0.25], ["Al", "4c", "1/3", "2/3", 0.25], ["Si", "12l", 0.1154, 0.3878, 0], ["O", "12l", 0.0739, 0.7637, 0], ["O", "24m", 0.145, 0.4988, 0.1455]], "relaxed_in": "HSE06", "starting_structure": "a measured one from the Crystallography Open Database"}, "values": {"bulk_modulus_in_HSE06_in_GPa": 186, "shear_modulus_in_HSE06_in_GPa": 79, "Young's_modulus_in_HSE06_in_GPa": 207}, "notes_on_the_results": {"notes": ["Elastic constants in GPa (atoms relaxed under strains of about 1%, x along a and y in the plane of a and b): C₁₁ = 313, C₁₂ = 133, C₁₃ = 124, C₃₃ = 290, C₄₄ = 65.6.", "A polycrystal, by Hill's mean: bulk modulus 186 GPa, shear modulus 78.8 GPa, Young's modulus 207 GPa, Poisson's ratio 0.31.", "Held at the hybrid's lattice and not its own, and with its atoms relaxed, r²SCAN gives a bulk modulus of 187 GPa and a shear modulus of 79.0 GPa."]}, "run_times": {"this_calculation": ["r²SCAN relaxation in a fixed cell for the elastic constants, 5 runs (58 atoms, 4×4×4 k-mesh): from 31 s (3 steps) to 2.1 min (7 steps) on 16 vCPUs, summing to 7.8 min.", "HSE06 relaxation in a fixed cell for the elastic constants, 2 runs (58 atoms, 2×2×2 k-mesh, 3 steps): 2.9 to 4.9 min each on 16 vCPUs (AMD EPYC).", "HSE06 relaxation in a fixed cell for the elastic constants, 2 runs (58 atoms, 2×2×2 k-mesh): 3.1 min (3 steps) and 3.5 min (4 steps) on 32 vCPUs (AMD EPYC).", "r²SCAN single point for the elastic constants, 4 runs (58 atoms, 2×2×2 k-mesh): 26 to 35 s each on 4 vCPUs (Intel Xeon), summing to 2.0 min.", "r²SCAN single point for the elastic constants, 4 runs (58 atoms, 4×4×4 k-mesh): 7 to 19 s each on 16 vCPUs, summing to 53 s.", "Together these used 8.0 vCPU-hours."]}}